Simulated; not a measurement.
{"formula": "Ba2Al7Si", "space_group": "P-4m2", "property": "relaxed structure and formation energy", "method": {"name": "r²SCAN", "program": "dft", "known_error": "On alloys and other crystals with few anions or none in our tests, it missed measured formation enthalpies by 0.05 eV per atom and volumes by 1.5% on average. Its competing phases and elements may have used any of our builds. Put on one zero, their energies agreed within 0.13 meV per atom in nine of ten, but about one magnetic run in fifty ended in another state."}, "notes": ["A learned potential took the relaxation's first steps, and DFT finished it. No distortion of lower symmetry was looked for, except any that an order of spins or orbitals brings, so the crystal may be unstable against one.", "The hull is built from a list of measured and predicted phases of these elements, in the same method. Most of those were relaxed by a learned potential and then loosely by DFT, which in a few left the potential's cell as it was.", "The states at the Fermi level are averaged over about 0.1 eV.", "A label such as Al1 counts that element's sites, in the structure's order.", "The formation energy is relative to bcc Ba, fcc Al and diamond Si.", "Our list of phases has no other structure of this formula, so none was compared."], "values": {"formation_energy_eV_per_atom": -0.256, "energy_above_hull_meV_per_atom": 46, "cohesive_energy_eV_per_atom": 3.64, "band_gap_eV": 0.0, "states_at_fermi_level_per_eV_per_atom": 0.21, "unenhanced_sommerfeld_coefficient_mJ_per_K2_per_mol_of_atoms": 0.5, "density_g_per_cm3": 3.5, "volume_Å3_per_atom": 23.32, "magnetic_order": "none", "dimensions_of_bonding": 3, "is_polar": false, "nearest_neighbours_Å": {"Al–Al": 2.66, "Al–Si": 2.66, "Ba–Al": 3.52}, "neighbours": {"Ba": "14 Al (8 at 3.52, 2 at 3.55 and 4 at 3.63 Å) and 2 Si at 3.55 Å", "Al1 and Al2": "8 Al (4 at 2.72 and 4 at 3.25 Å) and 4 Ba at 3.63 Å [distorted cuboctahedron]", "Al3": "4 Al at 2.66 Å, 4 Si at 3.25 Å and 4 Ba at 3.55 Å", "Al4": "3 Al (2 at 2.66 and 1 at 2.71 Å), 2 Si at 2.66 Å and 4 Ba at 3.52 Å", "Al5": "5 Al (1 at 2.71 and 4 at 2.72 Å) and 4 Ba at 3.52 Å", "Si": "4 Al at 2.66 Å and 4 Ba at 3.55 Å [4 more Al at 3.25 Å]"}, "lowest_mixture_of_other_formulas": [{"formula": "BaAl4", "space_group": "I4/mmm", "share_of_atoms": 0.75, "formation_energy_eV_per_atom": -0.28, "structure_is_from": "the Materials Project"}, {"formula": "BaAl2Si2", "space_group": "Pnma", "share_of_atoms": 0.25, "formation_energy_eV_per_atom": -0.369, "structure_is_from": "the Materials Project"}], "energy_above_that_mixture_meV_per_atom": 46}, "structure": {"cell": {"a": 4.599, "c": 11.025}, "sites": [["Ba", "2g", 0, 0.5, 0.2549], ["Al", "1a", 0, 0, 0], ["Al", "1b", 0.5, 0.5, 0], ["Al", "1c", 0.5, 0.5, 0.5], ["Al", "2g", 0, 0.5, 0.6221], ["Al", "2g", 0, 0.5, 0.868], ["Si", "1d", 0, 0, 0.5]], "relaxed_in": "r²SCAN", "before_relaxation": {"source": "a calculated one from the Alexandria database", "space_group": "P-4m2", "cell": {"a": 4.588, "c": 11.126}, "sites": [["Ba", "2g", 0, 0.5, 0.2536], ["Al", "1a", 0, 0, 0], ["Al", "1b", 0.5, 0.5, 0], ["Al", "1c", 0.5, 0.5, 0.5], ["Al", "2g", 0, 0.5, 0.624], ["Al", "2g", 0, 0.5, 0.8683], ["Si", "1d", 0, 0, 0.5]]}}, "notes_on_the_results": {"notes": ["The relaxed crystal is itself among the listed phases, one from Alexandria.", "No moments survive from a start with parallel spins."]}, "run_times": {"relaxation_and_ground_state": ["The learned potential PET-MAD, first guess at the structure, which DFT may not use (10 atoms): 14 s on 4 vCPUs (AMD EPYC).", "r²SCAN single point, 4 runs (10 atoms): from 8 s (128 k-points, light settings) to 14 s (75 k-points, spin-polarised) on 4 vCPUs (AMD EPYC), summing to 46 s.", "r²SCAN relaxation (10 atoms, 192 k-points, 5 steps): 10 s on 16 vCPUs (AMD EPYC).", "r²SCAN single point with band energies (10 atoms, 196 k-points, bands at 111 k-points): 9 s on 16 vCPUs (AMD EPYC).", "Together these used 9.1 vCPU-minutes."]}}